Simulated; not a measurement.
{"formula": "BaBi2Se4", "space_group": "Cmcm", "property": "relaxed structure and formation energy", "method": {"name": "r²SCAN+rVV10", "program": "dft", "known_error": "On compounds with a large volume per atom in our tests, it missed measured formation enthalpies by 0.06 eV per atom and volumes by 1.7% on average. Its competing phases and elements may have used any of our builds. Put on one zero, their energies agreed within 0.13 meV per atom in nine of ten, but about one magnetic run in fifty ended in another state."}, "notes": ["A learned potential took the relaxation's first steps, and DFT finished it. No distortion of lower symmetry was looked for, except any that an order of spins or orbitals brings, so the crystal may be unstable against one.", "The values with spin–orbit coupling rest on a further run, with no atom moved. All the others leave it out. In our tests on four compounds of Pb, formation energies lay 0.12 eV per atom below measured enthalpies on average without the coupling, and 0.03 below with it.", "The hull is built from a list of measured and predicted phases of these elements, in the same method. Most of those were relaxed by a learned potential and then loosely by DFT, which in a few left the potential's cell as it was.", "Without spin–orbit coupling, which lowers free atoms of Tl, Pb, Bi and Po, the cohesive energy is too high.", "A label such as Se1 counts that element's sites, in the structure's order.", "The formation energy is relative to bcc Ba, rhombohedral Bi and trigonal Se.", "Its two gaps alone don't show whether spin–orbit coupling has inverted the bands.", "Without spin–orbit coupling, the gap in r²SCAN+rVV10 of a compound of Pb, Bi or Po can be far wider than the real one, as it is in PbTe and Bi₂Te₃.", "With spin–orbit coupling a gap in r²SCAN+rVV10 is usually too narrow, unless the bands are inverted, so it needn't be nearer the real one than the gap without."], "caution": "Some of these results are doubtful; see the notes after them.", "values": {"formation_energy_eV_per_atom": -1.0, "energy_above_hull_meV_per_atom": 39, "cohesive_energy_eV_per_atom": 3.59, "band_gap_eV": 0.89, "gap_is_direct": true, "least_direct_gap_eV": 0.89, "density_g_per_cm3": 6.77, "volume_Å3_per_atom": 30.51, "magnetic_order": "none", "formation_energy_with_spin_orbit_eV_per_atom": -0.918, "band_gap_with_spin_orbit_eV": 0.24, "least_direct_gap_with_spin_orbit_eV": 0.24, "dimensions_of_bonding": 3, "is_polar": false, "nearest_neighbours_Å": {"Bi–Se": 2.82, "Ba–Se": 3.17}, "neighbours": {"Ba": "8 Se (2 at 3.17, 4 at 3.34 and 2 at 3.92 Å) [1 more Se at 4.61 Å]", "Bi": "6 Se at 2.82 to 3.01 Å [BiSe₆ octahedron, angles 85 to 94°]", "Se1": "4 Bi at 3.01 Å and 2 Ba at 3.92 Å", "Se2": "2 Bi at 2.82 Å (135° apart) and 2 Ba at 3.17 Å", "Se3": "3 Bi (2 at 2.91 and 1 at 2.97 Å) and 2 Ba at 3.34 Å"}, "lowest_mixture_of_other_formulas": [{"formula": "Ba4Bi6Se13", "space_group": "P2_1/m", "share_of_atoms": 0.821, "formation_energy_eV_per_atom": -1.158, "structure_is_by_analogy": true}, {"formula": "Bi2Se3", "space_group": "R-3m", "share_of_atoms": 0.179, "formation_energy_eV_per_atom": -0.439, "structure_is_from": "the Materials Project"}], "energy_above_that_mixture_meV_per_atom": 29}, "structure": {"cell": {"a": 4.261, "b": 13.914, "c": 14.407}, "sites": [["Ba", "4c", 0, 0.1114, 0.25], ["Bi", "8f", 0, 0.3655, 0.0689], ["Se", "4a", 0, 0, 0], ["Se", "4c", 0, 0.4427, 0.25], ["Se", "8f", 0, 0.2687, 0.6146]], "relaxed_in": "r²SCAN+rVV10", "before_relaxation": {"source": "a calculated one from the Alexandria database", "space_group": "Cmcm", "cell": {"a": 4.315, "b": 14.112, "c": 14.575}, "sites": [["Ba", "4c", 0, 0.1111, 0.25], ["Bi", "8f", 0, 0.3661, 0.0692], ["Se", "4a", 0, 0, 0], ["Se", "4c", 0, 0.4441, 0.25], ["Se", "8f", 0, 0.2681, 0.6132]]}}, "notes_on_the_results": {"notes": ["Through its 8 Se, Ba shares faces with 2 Ba, edges with 10 Bi, and corners with 2 Ba and 4 Bi. Through its 6 Se, Bi shares edges with 5 Ba and 5 Bi, and corners with 2 Ba and 3 Bi (Bi–Se–Bi 135 to 180°).", "The crystal lies 39 meV per atom above another structure of this formula, one built by analogy with a form of BaBi₂S₄, in space group P-6. That structure has a formation energy of −1.040 eV per atom and 30.1 Å³ per atom, and is listed with 63 atoms in its primitive cell. On its own mesh of k-points, that structure's gap is 1.2 eV in r²SCAN+rVV10.", "The relaxed crystal is itself among the listed phases, one from Alexandria.", "No moments survive from a start with parallel spins.", "The band gap is direct, at the zone-boundary point k = (0, 1, 0). Here k is in the reciprocal axes of the conventional cell."]}, "run_times": {"relaxation_and_ground_state": ["The learned potential PET-MAD, first guess at the structure, which DFT may not use (14 atoms): 14 s on 4 vCPUs (AMD EPYC).", "r²SCAN+rVV10 single point, 3 runs (14 atoms): from 17 s (24 k-points, spin-polarised) to 29 s (40 k-points) on 4 vCPUs (Intel Xeon), summing to 71 s.", "r²SCAN+rVV10 relaxation (14 atoms, 48 k-points, 5 steps): 77 s on 4 vCPUs (Intel Xeon Platinum 8259CL).", "r²SCAN+rVV10 single point with band energies (14 atoms, 80 k-points, bands at 84 k-points): 3 s on one H100 GPU.", "r²SCAN+rVV10 single point with band energies (14 atoms, 80 k-points, bands at 11 k-points): 6 s on 16 vCPUs (AMD EPYC).", "r²SCAN+rVV10+SOC single point with band energies (14 atoms, 40 k-points, bands at 10 k-points): 77 s on 4 vCPUs (Intel Xeon Platinum 8488C).", "r²SCAN+rVV10+SOC single point with band energies (14 atoms, 40 k-points, with a search for the band edges over many further k-points): 19 s on 16 vCPUs (AMD EPYC).", "Together these used 23 vCPU-minutes and 3 s of an H100."]}}